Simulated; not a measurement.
{"formula": "Pd(SO4)2", "space_group": "C2/m", "property": "surface energy and band edges", "of": {"face": "(1 1 0)", "termination": "O, with O at 0.30 Å and S at 0.81 Å beneath it as cut"}, "method": {"name": "r²SCAN+rVV10 on a slab, with HSE06 for the band edges that are marked so", "program": "dft", "known_error": "In our tests on ten faces, ionisation energies were on average 0.4 eV off in HSE06 and 0.8 in r²SCAN, and up to 1.1 and 1.7 too low (MgO), and seven faces' affinities 0.3 and 0.4 eV off on average, and up to 0.9 and 1.2; the surface energy is untested."}, "notes": ["Layers, chains or molecules can stay where the learned potential left them, with forces under the limit, so the outer atoms' moves are unsure.", "The cut breaks no bond between nearest neighbours.", "The slab is bare and stoichiometric. A learned potential (PET-OMat) chose its cut and starting positions, from which r²SCAN+rVV10 relaxed it, with its middle held. A reconstruction may have been missed.", "The remaining notes are on the crystal's structure and ground state.", "In our tests on compounds of Rh, Ir, Pd, Pt or Au with oxygen or a halogen, the gap in r²SCAN+rVV10 was typically 30 to 50% narrower than HSE06's, which may itself be too wide."], "caution": "The crystal's structure or ground state is in some doubt; see the notes after the results.", "structure": {"cell": {"a": 9.518, "b": 6.59, "c": 4.55, "beta": 100.8}, "sites": [["Pd", "2a", 0, 0, 0], ["S", "4i", 0.1966, 0, 0.6576], ["O", "4i", 0.1748, 0, 0.321], ["O", "4i", 0.3467, 0, 0.7636], ["O", "8j", 0.115, 0.1754, 0.7654]], "relaxed_in": "r²SCAN+rVV10", "starting_structure": "a calculated one from the Alexandria database", "slab": {"atoms": 33, "thickness_A": 16.2, "surface_cell": {"a": 4.55, "b": 5.79, "gamma": 81.1}}}, "values": {"surface_energy_J_per_m2": 0.11, "ionisation_energy_eV": 8.79, "electron_affinity_eV": 7.21, "ionisation_energy_hse06_eV": 9.84, "electron_affinity_hse06_eV": 7.02, "gap_at_face_eV": 1.58, "tensile_surface_stress_averaged_over_directions_N_per_m": 0.1, "outer_atoms_move_out_from_slab_middle_A": {"O": 0.01}}, "ground_state": {"method": "r²SCAN+rVV10", "program": "dft", "energy_above_hull_meV_per_atom": 0, "magnetic_order": "none"}, "notes_on_the_results": {"notes": ["The remaining notes are on the crystal's structure and ground state.", "Learned potentials relaxed some other structures of this formula and put them higher, and DFT didn't calculate them, so one may still be lower."]}, "run_times": {"this_property": ["The learned potential PET-OMat, first guess at the structure, which DFT may not use (11 atoms): 15 s on 4 vCPUs (Intel Xeon).", "The learned potential PET-OMat, screening and relaxations of candidate slabs, 3 runs (at most 128 atoms): from 77 s (1 face) to 6.6 min (13 faces) on 16 vCPUs, summing to 10 min.", "r²SCAN+rVV10 relaxation in a fixed cell, 6 runs (cell with vacuum): from 11 s (22 atoms, 12 k-points, 5 steps) to 32 s (66 atoms, 8 k-points, 2 steps) on 16 vCPUs, summing to 2.1 min.", "r²SCAN+rVV10 single point, 7 runs (cell with vacuum): from 8 s (44 atoms, 6 k-points) to 20 s (66 atoms, 15 k-points) on 16 vCPUs (AMD EPYC), summing to 94 s.", "r²SCAN+rVV10 single point, 5 runs: from 14 s (11 atoms, 100 k-points) to 37 s (33 atoms, 6 k-points, cell with vacuum) on 4 vCPUs (Intel Xeon), summing to 1.7 min.", "r²SCAN+rVV10 single point with band energies, 3 runs (cell with vacuum): from 24 s (33 atoms, 20 k-points, bands at 38 k-points) to 40 s (66 atoms, 15 k-points, bands at 22 k-points) on 16 vCPUs, summing to 94 s.", "r²SCAN+rVV10 single point with band energies, 2 runs (11 atoms, bands at 1 k-point): 7 s (64 k-points) and 7 s (60 k-points) on 4 vCPUs (AMD EPYC).", "HSE06 single point with band energies (11 atoms, 64 k-points, bands at 3 k-points): 16 s on 16 vCPUs (AMD EPYC).", "HSE06 single point, 3 runs (cell with vacuum): from 22 s (22 atoms, 9 k-points) to 41 s (44 atoms, 6 k-points) on 16 vCPUs (AMD EPYC), summing to 93 s.", "Together these used 4.7 vCPU-hours.", "These runs were for 3 cuts of its faces together."]}}